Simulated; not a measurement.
{"formula": "CuAlS2", "space_group": "I-42d", "property": "a first look at the mean thermal expansion and, from orthorhombic up, each axis's", "method": {"name": "quasi-harmonic phonons in a learned potential, starting from the crystal as relaxed in r²SCAN", "program": "the learned potential PET-OMat", "settings": {"potential": "PET-OMat"}, "run_in": "PET-OMat", "by_quantity": ["bulk modulus: PET-OMat, Reuss's bound at 300 K, on a structure that the potential relaxed and DFT didn't", "Grüneisen parameter: PET-OMat, quasi-harmonic to first order, on a structure that the potential relaxed and DFT didn't, at 300 K", "heat capacity: PET-OMat, quasi-harmonic to first order, at constant pressure, on a structure that the potential relaxed and DFT didn't, at 300 K", "linear thermal expansion: PET-OMat, quasi-harmonic to first order, on a structure that the potential relaxed and DFT didn't, at 300 K; a mean over directions", "mean linear thermal expansion: PET-OMat, quasi-harmonic to first order, on a structure that the potential relaxed and DFT didn't; a mean over directions"], "in_general": "The potential, not DFT, relaxes the crystal, whose phonons are calculated with it pulled and pushed. Grüneisen's relation gives the expansion, at the volume of 0 K. A potential's phonons can change erratically with strain. Which axis expands most is often wrong. The potential gives the forces and stresses. Our own scripts relax the crystal and take its compliance and force constants by finite differences, phonopy interpolates those, and the scripts sum over the modes.", "caveats": ["This first-order formula was chosen here over the full quasi-harmonic one because it matched measured expansions better, and this crystal may have been among those compared."]}, "caution": "Some of these results are doubtful; see the notes after them.", "structure": {"cell": {"a": 5.294, "c": 10.478}, "sites": [["Cu", "4a", 0, 0, 0], ["Al", "4b", 0, 0, 0.5], ["S", "8d", 0.2568, 0.25, 0.125]], "relaxed_in": "r²SCAN", "starting_structure": "a measured one from the Crystallography Open Database"}, "values": {"mean_linear_thermal_expansion_at_300_K_by_a_learned_potential_in_10⁻⁶/K": 8.3, "mean_linear_thermal_expansion_from_300_to_1000_K_by_a_learned_potential_in_10⁻⁶/K": 9.4, "mean_Grüneisen_parameter_at_300_K_by_a_learned_potential": 1.05, "thermal_pressure_coefficient_at_300_K_by_a_learned_potential_in_MPa/K": 2.03, "Reuss_bulk_modulus_at_300_K_by_a_learned_potential_in_GPa": "80.5 (and 81.9 at 0 K without vibrations)", "heat_capacity_at_constant_pressure_at_300_K_by_a_learned_potential_in_J/(K·mol_of_atoms)": 22.0, "thermal_expansion_along_a_at_300_K_by_a_learned_potential_in_10⁻⁶/K": 10.4, "thermal_expansion_along_b_at_300_K_by_a_learned_potential_in_10⁻⁶/K": 10.4, "thermal_expansion_along_c_at_300_K_by_a_learned_potential_in_10⁻⁶/K": 4.1}, "notes_on_the_results": {"notes": ["Thermal expansion, quasi-harmonic to first order, in the learned potential PET-OMat, which learned PBE. The potential itself relaxed the crystal, to 18.70 Å³ per atom, and every value here is for that structure, which DFT didn't relax. The phonons are on a dense mesh, with the crystal pulled and pushed a little. The axes are those of its cell in I-42d, with a = 5.33 and c = 10.53 Å. The values along them are very unsure: the length of our pulls alone can part two equivalent directions by 10 × 10⁻⁶/K, as it did when hcp Zr was treated as orthorhombic. It leaves out electrons, spins, defects, melting and other changes of phase, and any anharmonicity beyond the modes' shift with strain.", "At 300 K the mean linear coefficient is 8.3 × 10⁻⁶/K: 10.4 across c and 4.1 along c. The mean coefficient is 3.3 at 100 K, 6.9 at 200 K, 9.0 at 400 K, 9.3 at 500 K, 9.6 at 700 K, 9.8 at 1000 K and 9.8 at 1300 K, and averages 9.4 from 300 to 1000 K. The modes and the stiffness are kept as at 0 K, so a real crystal's coefficient usually rises further when hot.", "At 300 K the coefficient is the mean Grüneisen parameter, 1.05, times the heat capacity, 1.93 J/(K cm³), over three times the bulk modulus, 81.1 GPa by Reuss's bound, all at the volume that zero-point motion gives at 0 K. The first two multiply to the thermal pressure coefficient, by which the pressure rises at fixed volume: 2.03 MPa/K.", "The lowest third of the modes, at 91 cm⁻¹ on average and with 62% of their kinetic energy on Cu, have a Grüneisen parameter of 0.31, and add 0.9 × 10⁻⁶/K to the mean coefficient. For the middle third (229 cm⁻¹, 70% on S) those are 1.62 and 4.4, and for the highest (400 cm⁻¹, 57% on S) 1.36 and 3.0.", "If the cell were held, the thermal pressure would grow by 2.10 across c and 1.87 along c, in MPa/K. The compliances that turn that into strain, at the volume of 0 K, are S₁₁ + S₁₂ = 10.7, S₁₃ = −6.46 and S₃₃ = 16.7 per TPa.", "Zero-point motion changes the static crystal's volume by +0.62%, and warming to 300 K by a further +0.43%. That takes the bulk modulus from the static crystal's 81.9 GPa to 80.5. The heat capacity at 300 K is 21.8 J/(K·mol of atoms) at constant volume, and 22.0 at constant pressure."], "on_the_method": {"caveats": ["The phonons are on a dense mesh, with the crystal pulled and pushed a little. The axes are those of its cell in I-42d, with a = 5.33 and c = 10.53 Å. The values along them are very unsure: the length of our pulls alone can part two equivalent directions by 10 × 10⁻⁶/K, as it did when hcp Zr was treated as orthorhombic. It leaves out electrons, spins, defects, melting and other changes of phase, and any anharmonicity beyond the modes' shift with strain."]}}, "run_times": {"this_calculation": ["The learned potential PET-OMat, relaxation (8 atoms): 10 s on 4 vCPUs (AMD EPYC).", "The learned potential PET-OMat, relaxation, and quasi-harmonic phonons in supercells (8-atom unit cell): 97 s on 4 vCPUs (AMD EPYC).", "Together these used 7.1 vCPU-minutes."]}}